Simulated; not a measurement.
{"formula": "CdTe", "space_group": "F-43m", "property": "the electronic and static permittivities, Born charges and optical vibrations at Γ", "method": {"name": "the dielectric response, starting from the crystal as relaxed in BLYP", "program": "our DFT code", "as_run": ["Our DFT code calculated the response to a field and the vibrations at Γ by perturbation theory in BLYP, for the relaxed crystal. The k-mesh may be coarse for the vibrations. It wasn't refined further, since a small error in their forces would change the static permittivity by under 4%."], "in_general": "Perturbation theory gives the electronic permittivity and, except in most magnets, the Born charges. Where it can't take the ground state's functional, another stands in. Harmonic vibrations give the ions' part. Against measurements, r²SCAN's electronic permittivity was typically 5% off (HSE06's 2%), at worst 31% high or 66% low, and the top frequency 3%. Across 120 crystals, r²SCAN's static permittivity was typically 4% off below 20, and 21% above. Our DFT code gives the electrons' response and force constants. A repeat uses VASP. Our own scripts take slopes where runs give only forces or Berry phases, impose symmetry and sum rules, find the modes, and apply Gonze and Lee's formulas.", "caveats": ["In our tests r²SCAN's ε∞ was 7% above measurement in GaAs, but 29% in Cu₂O, whose band edge has d states."]}, "notes": ["Our DFT code calculated the response to a field and the vibrations at Γ by perturbation theory in BLYP, for the relaxed crystal. The k-mesh may be coarse for the vibrations. It wasn't refined further, since a small error in their forces would change the static permittivity by under 4%."], "caution": "Some of these results are doubtful; see the notes after them.", "values": {"electronic_permittivity": null, "static_permittivity": null, "refractive_index": null, "birefringence": null, "lowest_optical_vibration_at_Γ_in_cm⁻¹": null, "highest_vibration_at_Γ_without_the_longitudinal_shift_in_cm⁻¹": null, "highest_vibration_at_Γ_with_the_longitudinal_shift_in_cm⁻¹": null}, "structure": {"cell": {"a": 6.763}, "sites": [["Cd", "4a", 0, 0, 0], ["Te", "4c", 0.25, 0.25, 0.25]], "relaxed_in": "BLYP", "starting_structure": "a measured one from the Crystallography Open Database"}, "notes_on_the_results": {"notes": ["This tool's values are printed only as calculated, and are too unsure to count as results. In BLYP the least direct gap is only 0.28 eV, which is under the limit that we set for relying on the response to a field.", "Electronic permittivity ε∞, with the ions held: 10.33. Well below the gap and above the vibrations, the mean gives a refractive index of 3.214. In BLYP, whose gaps are usually too narrow, the least direct gap is only 0.28 eV, so the index and the figures that follow from it may be too large. In our tests r²SCAN's ε∞ was 7% above measurement in GaAs, but 29% in Cu₂O, whose band edge has d states.", "Born charges in e, as means over directions: Cd +2.47, Te −2.47.", "Static permittivity, with the ions free and the cell held: 15.0. The ions' part comes from the vibration at 118 cm⁻¹, whose kinetic energy is 53% Cd and 47% Te.", "Optical vibrations at Γ, without the longitudinal shift, in cm⁻¹: 118* (×3). Those marked * are infrared-active. With the field that a long polar wave brings, the highest frequency in any direction is 142 cm⁻¹."], "on_the_method": {"caveats": ["This tool's values are printed only as calculated, and are too unsure to count as results.", "In BLYP, whose gaps are usually too narrow, the least direct gap is only 0.28 eV, so the index and the figures that follow from it may be too large."]}}, "run_times": {"this_calculation": ["Our DFT code, BLYP DFPT Γ-point phonons, permittivity and Born charges with their ground state (2 atoms, 8×8×8 k-mesh, 10×10×10 non-uniform k-mesh for the field's response in a reduced basis): 28 s on 4 vCPUs (Intel Xeon)."]}}